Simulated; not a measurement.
{"formula": "Ca4TiN4", "space_group": "P-1", "property": "effective masses", "method": {"name": "r²SCAN without spin–orbit coupling or phonons, as the bare bands' conductivity masses, averaged over each edge's carriers at 300 K", "program": "The DFT code and BoltzTraP2 26.3.1", "known_error": "In our tests against HSE06 with spin–orbit coupling, r²SCAN's mean masses were 8% off for the electrons of 12 semiconductors and 13% off for the holes of nine, which were mostly too light."}, "notes": ["A carrier's mass is the harmonic mean over directions.", "The distance to the next band is the least at one k-point, among the states within 0.1 eV of the edge.", "Coordinates of k are in the reciprocal axes of the conventional cell.", "The remaining notes are on the crystal's structure and ground state.", "The gap in r²SCAN is typically 20 to 30% too narrow, by our tests."], "values": {"electron_mass_mₑ": 0.59, "electron_masses_by_direction_mₑ": {"at 30° from the normal to the bc plane": 0.45, "at 29° from the normal to the ac plane": 0.59, "at 37° from c": 0.86}, "electron_density_of_states_mass_mₑ": 0.58, "effective_density_of_conduction_states_at_300_K_per_cm3": 1.1e+19, "conduction_bottom_at": "Γ", "distance_to_the_next_conduction_band_eV": 0.32, "hole_mass_mₑ": 1.9, "hole_masses_by_direction_mₑ": {"at 23° from the normal to the bc plane": 1.1, "at 21° from b": 1.9, "at 35° from the normal to the ab plane": 7.5}, "hole_density_of_states_mass_mₑ": 2.9, "effective_density_of_valence_states_at_300_K_per_cm3": 1.3e+20, "valence_top_at": "zone-boundary point k = (0.5, 0.5, 0)", "distance_to_the_next_valence_band_eV": 0.1}, "structure": {"cell": {"a": 5.972, "b": 6.008, "c": 8.957, "alpha": 71.68, "beta": 79.55, "gamma": 67.97}, "sites": [["Ca", "2i", 0.2287, 0.4204, 0.3231], ["Ca", "2i", 0.2358, 0.9542, 0.1063], ["Ca", "2i", 0.2611, 0.7703, 0.5188], ["Ca", "2i", 0.2706, 0.5191, 0.9273], ["Ti", "2i", 0.284, 0.1523, 0.7435], ["N", "2i", 0.0295, 0.2916, 0.8898], ["N", "2i", 0.1186, 0.1674, 0.5718], ["N", "2i", 0.482, 0.3649, 0.696], ["N", "2i", 0.487, 0.824, 0.8639]], "relaxed_in": "r²SCAN", "starting_structure": "a measured one from the Crystallography Open Database"}, "ground_state": {"method": "r²SCAN", "program": "dft", "energy_above_hull_meV_per_atom": 0, "magnetic_order": "none"}, "run_times": {"this_property": ["r²SCAN single point with band energies, 5 runs (18 atoms, 32 k-points): from 14 s (bands at 99 k-points) to 40 s (bands at 268 k-points) on 16 vCPUs, summing to 2.5 min.", "BoltzTraP2, band interpolation and Boltzmann transport (18 atoms, 6 bands, 628 irreducible k-points): 5 s on 4 vCPUs (AMD EPYC).", "Together these used 40 vCPU-minutes."]}}